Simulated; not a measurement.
{"formula": "Sc6PTe3Se2", "space_group": "C2/m", "property": "surface energy and work function", "of": {"face": "(1 0 -1)", "termination": "Sc, with 2 Sc at 0.20 Å beneath it as cut"}, "method": {"name": "r²SCAN on a slab", "program": "dft", "known_error": "In our r²SCAN tests, work functions were 0.2 eV too low on average and up to 0.7 (37 faces of 16 crystals), and five elements' mean surface energies within 21% of measurement; compounds' are untested."}, "notes": ["The surface stress is rough: in our test on one face of a metal, it went from 0.8 to 1.9 N/m with the mesh and the thickness.", "The cut breaks 8.3 Sc–Sc (3.51 to 3.67 Å), 6.2 Sc–Te (2.93 to 3.11 Å), 4.2 Sc–Se (2.76 Å) and 2.1 Sc–P (2.55 Å) bonds per nm², for the two new faces together.", "The slab is bare and stoichiometric. A learned potential (PET-OMat) chose its cut and starting positions, from which r²SCAN relaxed it. A reconstruction may have been missed, and no other thickness was tried.", "The values leave out spin–orbit coupling."], "values": {"surface_energy_J_per_m2": 0.55, "work_function_eV": 3.26, "tensile_surface_stress_averaged_over_directions_N_per_m": 1.8, "outer_atoms_move_out_from_slab_middle_A": {"Sc": -0.46}}, "structure": {"cell": {"a": 6.878, "b": 11.934, "c": 6.998, "beta": 109.08}, "sites": [["Sc", "4i", 0.2371, 0, 0.7867], ["Sc", "8j", 0.2237, 0.1545, 0.2094], ["P", "2a", 0, 0, 0], ["Te", "2d", 0, 0.5, 0.5], ["Te", "4h", 0, 0.1721, 0.5], ["Se", "4g", 0, 0.3342, 0]], "relaxed_in": "r²SCAN", "starting_structure": "a calculated one from the Alexandria database", "slab": {"atoms": 48, "thickness_A": 11.3, "surface_cell": {"a": 8.05, "b": 11.93, "gamma": 90.0}}}, "ground_state": {"method": "r²SCAN", "program": "dft", "energy_above_hull_meV_per_atom": 20, "magnetic_order": "none"}, "run_times": {"this_property": ["The learned potential PET-OMat, first guess at the structure, which DFT may not use (12 atoms): 7 s on 4 vCPUs (AMD EPYC).", "The learned potential PET-OMat, screening and relaxations of candidate slabs, 3 runs (at most 112 atoms): from 46 s (1 face) to 7.4 min (17 faces) on 16 vCPUs, summing to 9.4 min.", "r²SCAN relaxation in a fixed cell, 3 runs (cell with vacuum): from 91 s (24 atoms, 36 k-points, 4 steps) to 2.0 min (48 atoms, 20 k-points, 5 steps) on 16 vCPUs (Intel Xeon), summing to 5.1 min.", "r²SCAN single point, 6 runs: from 43 s to 2.5 min (both of those: 48 atoms, 35 k-points, cell with vacuum) on 16 vCPUs (Intel Xeon), summing to 8.7 min.", "Together these used 6.2 vCPU-hours.", "These runs were for 3 cuts of its faces together."]}}